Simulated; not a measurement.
{"title": "SiH₂Cl₂(g) → SiH₂Cl* + Cl*, at whichever two nearby dimer atoms give the lowest path (bare Si and bare Si) on Si(001)-2×1", "sort": "dissociative adsorption", "process": "epitaxy on Si from the vapour, or its doping, pretreatment or contamination", "equation": "SiH₂Cl₂(g) → SiH₂Cl* + Cl*", "surface": "Si(001)-2×1: rows of dimers, eight to a cell. It is clean. The site is whichever two nearby dimer atoms give the lowest path (Si and Si), which are bare. In the equation, * marks a group on the surface.", "molecules": ["dichlorosilane"], "series": [{"series": "dissociative adsorption, as the reaction changes (crystal: Si; face: (001)-2×1; cover of the other sites: none; at whichever two nearby dimer atoms give the lowest path (bare Si and bare Si))", "what_changes": "the reaction", "here": "SiH₂Cl₂(g) → SiH₂Cl* + Cl*"}, {"series": "dissociative adsorption, as the crystal changes (reaction: SiH₂Cl₂(g) → SiH₂Cl* + Cl*; face: (001)-2×1; cover of the other sites: none; site: whichever two nearby dimer atoms give the lowest path)", "what_changes": "the crystal", "here": "Si, at whichever two nearby dimer atoms give the lowest path (bare Si and bare Si)"}, {"series": "dissociative adsorption, as the face changes (reaction: SiH₂Cl₂(g) → SiH₂Cl* + Cl*; crystal: Si; cover of the other sites: none; at whichever two nearby dimer atoms give the lowest path (bare Si and bare Si))", "what_changes": "the face", "here": "(001)-2×1"}, {"series": "dissociative adsorption, as the strain changes (reaction: SiH₂Cl₂(g) → SiH₂Cl* + Cl*; crystal: Si; face: (001)-2×1; cover of the other sites: none; at whichever two nearby dimer atoms give the lowest path (bare Si and bare Si))", "what_changes": "the strain", "here": "none"}, {"series": "dissociative adsorption, as the top layers change (reaction: SiH₂Cl₂(g) → SiH₂Cl* + Cl*; crystal: Si; face: (001)-2×1; cover of the other sites: none; site: whichever two nearby dimer atoms give the lowest path)", "what_changes": "the top layers", "here": "the crystal's own, at whichever two nearby dimer atoms give the lowest path (bare Si and bare Si)"}], "method": {"slab": "The slab has 7 atomic layers, and was built at the bulk's r²SCAN+rVV10 lattice constants. Its lowest two layers are held, as is the underside's ending of H. The top's reconstruction and cover were chosen, and weren't tested against others. For this record DFT relaxed all but the 64 held atoms of the slab's 144 (Si₁₁₂H₃₂), in a periodic cell of 15.37 by 15.37 Å at 90° (2.36 nm²) that is 27.5 Å high.", "dft": "Plane-wave PAW DFT in our DFT code, with a cutoff of 510 eV (around which the plane waves fade out), the single k-point (0.25, 0.25), Gaussian smearing of 0.02 eV and a dipole correction. Each gas is one molecule in a box, at the same cutoff. Structures were converged on r²SCAN+rVV10's own forces, to 0.03 eV/Å unless a doubt says otherwise, by our optimiser, in which a learned potential only chooses the next point. Each energy is then a single point with a search for lower electronic states, magnetic ones included. The values in HSE06-D3(BJ), rev-vdW-DF2 and RPBE are such single points on r²SCAN+rVV10's structures, and not those methods' own minima or saddles. RPBE has no dispersion term, so can put a state that dispersion binds, as it does a large adsorbed molecule, far too high.", "search": "Paths were searched with the potential PET-MAD (PET-MAD-S 1.6, learned from r²SCAN without spin), with D3(BJ) added. From 10 choices of reacting atoms it relaxed 112 poses with the bonds half made, tried to climb from 21 of them to saddles, and drove the bonds from 10 other starts, and found 5 paths, repeats included. The choices were of these sorts: the two halves go to the two atoms of one dimer; the two halves go to neighbouring atoms of two dimers in one row; the two halves go to facing atoms of two dimer rows; the two halves go to opposite ends of two neighbouring dimers. 4 of the lowest paths were then tried in DFT. The record gives one that runs downhill from the gas if there is one, and otherwise the lowest, preferring those without side reactions. Each saddle has a negative curvature in DFT, and was followed down on both sides. A lower path, or another reaction altogether, may exist. Any barrier between the gas and the path's start wasn't searched for in DFT.", "zero_point_terms": "They are harmonic, from the vibrations of 11 atoms at and around the reacting bonds, with all the others held. Each is for r²SCAN+rVV10's own states, and needn't suit a method whose value is between others.", "warnings": "The optimiser's points go through the program's interface for dynamics, which can warn of a trajectory's energy whenever the search jumps to an unrelated structure. A real change of electronic state at a given structure shows against its single point, and is then listed as a doubt."}, "known_errors": ["This sort of step missed our check against measurements. Against 3 measured activation energies of hydrides' and HCl's sticking on Si(001) and Ge(001), with zero-point terms added and the lowest of our mechanisms for each, r²SCAN+rVV10 was off by 0.33 eV on average (98% of their mean size), and too low in each. On the same structures the error was 0.26 eV (77%) in HSE06-D3(BJ), 0.21 eV (62%) in rev-vdW-DF2, 0.19 eV (57%) in RPBE. An apparent activation energy of sticking is only a rough measure of the saddle's energy from the gas.", "In 94 random steps of this kind, a second search with two to four times the tries found a path more than 0.1 eV lower, or one with no barrier, in 6, where barriers averaged 1.0 eV. Six slower ones hadn't ended, and neither search can find a mechanism that wasn't among its routes.", "On our structures, mostly of non-metals, VASP's single points repeated 133 of r²SCAN+rVV10's barriers to 0.008 eV on average (1% of their mean size), and 159 reaction energies to 0.012 eV (1%). A finer k-mesh moved such values by under 0.01 eV on average (under 1%), and by 0.17 eV at most.", "Energies are electronic ones, extrapolated to no smearing, with no zero-point, thermal or entropy terms and no spin–orbit coupling. They hold for this slab and coverage, and the slab's size wasn't varied for this case."], "doubts": ["Some of these results are doubtful; see the notes after them."], "reacting_bonds": {"site_and_mechanism": "the two halves go to the two atoms of one dimer", "bonds_to_form": ["Si145–Si11", "Cl146–Si12"], "bonds_to_break": ["Si145–Cl146"]}, "outcome": "One saddle was found on the path.", "values": [{"quantity": "barrier", "definition": "The energy of the saddle less that of the path's start.", "eV": {"r²SCAN+rVV10": 0.07, "HSE06-D3(BJ)": 0.06, "rev-vdW-DF2": 0.1, "RPBE": 0.1}, "agreement": "The slab's 3 methods with dispersion span 0.04 eV.", "zero_point_term_to_add_eV": {"r²SCAN+rVV10": -0.01}}, {"quantity": "saddle's energy from the gas", "definition": "The energy of the saddle less that of the reactants apart. It's negative where the saddle lies below the gas's level.", "eV": {"r²SCAN+rVV10": -0.39, "HSE06-D3(BJ)": -0.53, "rev-vdW-DF2": -0.34, "RPBE": 0.19}, "agreement": "The slab's 3 methods with dispersion agree on the sign, and span 0.19 eV, or 49% of r²SCAN+rVV10's value. RPBE, without dispersion, has the opposite sign to r²SCAN+rVV10.", "zero_point_term_to_add_eV": {"r²SCAN+rVV10": 0.01}}, {"quantity": "reverse barrier", "definition": "The energy of the saddle less that of the path's end.", "eV": {"r²SCAN+rVV10": 1.93, "HSE06-D3(BJ)": 1.95, "rev-vdW-DF2": 1.82, "RPBE": 1.73}, "agreement": "The slab's 3 methods with dispersion span 0.13 eV, or 7% of r²SCAN+rVV10's value.", "zero_point_term_to_add_eV": {"r²SCAN+rVV10": -0.02}}, {"quantity": "largest rise", "definition": "Each method's own largest rise from one state to a later one, between the reactants and the products, among the states that it calculated. In r²SCAN+rVV10 it's from the path's start to the saddle.", "eV": {"r²SCAN+rVV10": 0.07, "HSE06-D3(BJ)": 0.06, "rev-vdW-DF2": 0.1, "RPBE": 0.19}, "agreement": "The slab's 3 methods with dispersion span 0.04 eV.", "zero_point_term_to_add_eV": {"r²SCAN+rVV10": -0.01}}, {"quantity": "adsorption energy", "definition": "The energy of the path's start less that of the reactants apart. It's negative where the gas binds, before it reacts. Only places near the reacting sites were searched.", "eV": {"r²SCAN+rVV10": -0.46, "HSE06-D3(BJ)": -0.59, "rev-vdW-DF2": -0.43, "RPBE": 0.08}, "agreement": "The slab's 3 methods with dispersion agree on the sign, and span 0.16 eV, or 35% of r²SCAN+rVV10's value. RPBE, without dispersion, has the opposite sign to r²SCAN+rVV10.", "zero_point_term_to_add_eV": {"r²SCAN+rVV10": 0.02}}, {"quantity": "reaction energy", "definition": "The energy of the path's end less that of the reactants apart. It's negative where the step releases energy. The product is the minimum in which this path ends, and may not be the lowest.", "eV": {"r²SCAN+rVV10": -2.32, "HSE06-D3(BJ)": -2.48, "rev-vdW-DF2": -2.15, "RPBE": -1.54}, "agreement": "The slab's 3 methods with dispersion agree on the sign, and span 0.33 eV, or 14% of r²SCAN+rVV10's value. RPBE, without dispersion, has the same sign as r²SCAN+rVV10.", "zero_point_term_to_add_eV": {"r²SCAN+rVV10": 0.02}}, {"quantity": "reaction energy to the lowest product found", "definition": "The same equation's energy, to the lowest product of a separate search over sites and conformers, which a learned potential proposed and DFT relaxed. No path to that product was calculated. This case's series take this value. Its route or site, before it relaxed: the two halves go to the two atoms of one dimer. In it Si11 is bonded to Si145, Si23, Si27 and Si12; Si12 is bonded to Cl146, Si24, Si28 and Si11; Si145 is bonded to H148, H149, Cl147 and Si11; Cl146 is bonded to Si12.", "eV": {"r²SCAN+rVV10": -2.38, "HSE06-D3(BJ)": -2.53, "rev-vdW-DF2": -2.2, "RPBE": -1.54}, "agreement": "The slab's 3 methods with dispersion agree on the sign, and span 0.33 eV, or 14% of r²SCAN+rVV10's value. RPBE, without dispersion, has the same sign as r²SCAN+rVV10."}], "rate_constants": {"about": "log₁₀ of rates in s⁻¹ over one saddle at one site, by harmonic transition-state theory. Each takes its method's energies, and r²SCAN+rVV10's quantum vibrations of the atoms that the zero-point terms cover, with those under 50 cm⁻¹ raised to that. The spread is that of the methods with dispersion. It isn't the whole error, since tunnelling, other paths, anharmonic motion and the other atoms' entropy are left out. None is given where a barrier is too low for the theory, or from a molecule that the method binds by under 3kT. They haven't been checked against measurements, and aren't rates of growth or etching.", "tables": [{"of": "From the gas over the saddle. It's for a free site and an ideal gas at 1 Torr, and holds while adsorbed molecules mostly desorb again. None is given where they would mostly fill the site.", "rates": [{"celsius": 400, "log10_per_second": {"r²SCAN+rVV10": 3.4, "HSE06-D3(BJ)": 4.4, "rev-vdW-DF2": 3.0, "RPBE": -1.0}, "spread_in_decades": 1.4}, {"celsius": 600, "log10_per_second": {"r²SCAN+rVV10": 2.9, "HSE06-D3(BJ)": 3.7, "rev-vdW-DF2": 2.6, "RPBE": -0.4}, "spread_in_decades": 1.1}, {"celsius": 800, "log10_per_second": {"r²SCAN+rVV10": 2.6, "HSE06-D3(BJ)": 3.3, "rev-vdW-DF2": 2.4, "RPBE": -0.1}, "spread_in_decades": 0.9}, {"celsius": 1000, "log10_per_second": {"r²SCAN+rVV10": 2.5, "HSE06-D3(BJ)": 3.1, "rev-vdW-DF2": 2.3, "RPBE": 0.2}, "spread_in_decades": 0.8}]}, {"of": "From the path's start over the saddle. The molecule can desorb instead, so this doesn't rank gases by how readily they react.", "rates": [{"celsius": 400, "log10_per_second": {"r²SCAN+rVV10": 11.5, "HSE06-D3(BJ)": 11.6, "rev-vdW-DF2": 11.3, "RPBE": null}, "spread_in_decades": 0.3}, {"celsius": 600, "log10_per_second": {"r²SCAN+rVV10": 11.6, "HSE06-D3(BJ)": 11.7, "rev-vdW-DF2": 11.4, "RPBE": null}, "spread_in_decades": 0.3}, {"celsius": 800, "log10_per_second": {"r²SCAN+rVV10": 11.7, "HSE06-D3(BJ)": 11.7, "rev-vdW-DF2": 11.5, "RPBE": null}, "spread_in_decades": 0.2}, {"celsius": 1000, "log10_per_second": {"r²SCAN+rVV10": 11.7, "HSE06-D3(BJ)": 11.7, "rev-vdW-DF2": 11.6, "RPBE": null}, "spread_in_decades": 0.1}]}, {"of": "Backwards from the path's end over the saddle.", "rates": [{"celsius": 400, "log10_per_second": {"r²SCAN+rVV10": -2.1, "HSE06-D3(BJ)": -2.2, "rev-vdW-DF2": -1.3, "RPBE": -0.6}, "spread_in_decades": 0.9}, {"celsius": 600, "log10_per_second": {"r²SCAN+rVV10": 1.2, "HSE06-D3(BJ)": 1.1, "rev-vdW-DF2": 1.8, "RPBE": 2.4}, "spread_in_decades": 0.7}, {"celsius": 800, "log10_per_second": {"r²SCAN+rVV10": 3.3, "HSE06-D3(BJ)": 3.2, "rev-vdW-DF2": 3.8, "RPBE": 4.2}, "spread_in_decades": 0.6}, {"celsius": 1000, "log10_per_second": {"r²SCAN+rVV10": 4.7, "HSE06-D3(BJ)": 4.6, "rev-vdW-DF2": 5.1, "RPBE": 5.5}, "spread_in_decades": 0.5}]}]}, "notes": ["HSE06-D3(BJ)'s values are less sure, since the program warned of the surface before the step, the path's start, the saddle and the path's end (dispersion reference change)."], "states": {"about": "All of these are r²SCAN+rVV10's, unless a key names another method. An atom's number is its place in the cell, and a bonded neighbour is any atom within about 1.3 times the sum of the covalent radii, which at a saddle can be a mere contact. Energies count from the surface before the step, with any arriving gas far away. An imaginary wavenumber is from DFT's curvature along a direction that the optimiser's model gave, so its size is a lower limit. Stiff vibrations are the harmonic ones above 1300 cm⁻¹, of the atoms around the reacting bonds alone. Bader's charges are left out where their basins were doubtful, and on a slab with covalent bonds between like atoms, where their signs can mislead. Löwdin's are on another scale, and are too positive by the electrons that their orbitals miss, as their mean shows. A slab's gap and edges are those of the whole thin slab at its k-points, surface states and underside included, so they aren't the material's own. Those points omit Γ, so they can overstate even the slab's gap, and serve only to compare states. Where a molecule has no bound empty level, its LUMO is a state of its box. The dipole is the whole cell's, and is positive where its positive end is on top.", "in_order": [{"state": "the surface before the step", "is": "a minimum", "bonded_neighbours_Å": {"Si11": "Si12 2.34, Si23 2.39, Si27 2.39", "Si12": "Si24 2.33, Si28 2.33, Si11 2.34"}, "loewdin_charges_e": {"Si11": -0.12, "Si12": 0.24, "mean of all atoms": 0.04}, "gap_eV": {"r²SCAN+rVV10": 0.58, "HSE06-D3(BJ)": 0.96}, "band_edges_from_the_vacuum_eV": {"r²SCAN+rVV10": {"highest_filled": -5.34, "lowest_empty": -4.76}, "HSE06-D3(BJ)": {"highest_filled": -5.51, "lowest_empty": -4.55}}, "dipole_e_Å": -0.33}, {"state": "the arriving gas", "is": "a molecule of SiH₂Cl₂", "lengths_Å": {"Si145–Cl146": 2.04}, "stiff_vibrations_per_cm": [2268, 2280], "bonded_neighbours_Å": {"Si145": "H148 1.47, H149 1.47, Cl146 2.04, Cl147 2.04", "Cl146": "Si145 2.04"}, "loewdin_charges_e": {"Si145": 0.97, "Cl146": -0.24, "mean of all atoms": 0.07}, "homo_lumo_gap_eV": {"r²SCAN+rVV10": 7.38, "HSE06-D3(BJ)": 8.03}}, {"state": "the path's start", "is": "a minimum", "energy_eV": -0.46, "lengths_Å": {"Si145–Si11": 3.5, "Cl146–Si12": 2.52, "Si145–Cl146": 2.12}, "stiff_vibrations_per_cm": [2287, 2321], "bonded_neighbours_Å": {"Si11": "Si23 2.39, Si27 2.39, Si12 2.39", "Si12": "Si28 2.35, Si24 2.35, Si11 2.39, Cl146 2.52", "Si145": "H149 1.47, H148 1.47, Cl147 2.04, Cl146 2.12", "Cl146": "Si145 2.12, Si12 2.52"}, "loewdin_charges_e": {"Si11": -0.21, "Si12": 0.26, "Si145": 0.93, "Cl146": -0.1, "mean of all atoms": 0.04}, "gap_eV": {"r²SCAN+rVV10": 0.62, "HSE06-D3(BJ)": 1.0}, "dipole_e_Å": 0.01}, {"state": "the saddle", "is": "a saddle", "energy_eV": -0.39, "lengths_Å": {"Si145–Si11": 2.89, "Cl146–Si12": 2.34, "Si145–Cl146": 2.19}, "angles_deg": {"Cl146–Si145–Si11": 82, "Si145–Cl146–Si12": 102}, "imaginary_wavenumber_per_cm": 57, "stiff_vibrations_per_cm": [2237, 2295], "bonded_neighbours_Å": {"Si11": "Si27 2.37, Si23 2.37, Si12 2.37, Si145 2.89", "Si12": "Cl146 2.34, Si28 2.35, Si24 2.35, Si11 2.37", "Si145": "H149 1.47, H148 1.47, Cl147 2.09, Cl146 2.19, Si11 2.89", "Cl146": "Si145 2.19, Si12 2.34"}, "loewdin_charges_e": {"Si11": -0.17, "Si12": 0.28, "Si145": 0.84, "Cl146": -0.06, "mean of all atoms": 0.04}, "gap_eV": {"r²SCAN+rVV10": 0.63, "HSE06-D3(BJ)": 1.01}, "dipole_e_Å": -0.34}, {"state": "the path's end", "is": "a minimum", "energy_eV": -2.32, "lengths_Å": {"Si145–Si11": 2.33, "Cl146–Si12": 2.08, "Si145–Cl146": 4.05}, "stiff_vibrations_per_cm": [2199, 2233], "bonded_neighbours_Å": {"Si11": "Si145 2.33, Si23 2.35, Si27 2.36, Si12 2.41", "Si12": "Cl146 2.08, Si24 2.36, Si28 2.36, Si11 2.41", "Si145": "H148 1.48, H149 1.49, Cl147 2.07, Si11 2.33", "Cl146": "Si12 2.08"}, "loewdin_charges_e": {"Si11": -0.01, "Si12": 0.38, "Si145": 0.65, "Cl146": -0.23, "mean of all atoms": 0.04}, "gap_eV": {"r²SCAN+rVV10": 0.65, "HSE06-D3(BJ)": 1.02}, "dipole_e_Å": -0.38}]}, "structures": {"about": "Positions in Å of the reacting groups and the atoms that hold them, with the vacuum along +z. The slab is periodic in its plane, so two bonded atoms may be printed a cell apart. The minima and saddles are r²SCAN+rVV10's.", "the path's start": "Si11 8.31 7.68 15.27; Si12 10.63 7.69 14.67; Si23 7.80 5.87 13.80; Si24 11.41 5.67 13.78; Si27 7.80 9.49 13.80; Si28 11.41 9.71 13.77; Si145 10.10 8.12 18.25; Cl146 11.71 7.69 16.95; Cl147 10.99 8.48 20.05; H148 9.46 9.34 17.75; H149 9.28 6.91 18.34", "the saddle": "Si11 8.36 7.69 15.17; Si12 10.69 7.69 14.71; Si23 7.79 5.84 13.79; Si24 11.42 5.66 13.78; Si27 7.78 9.53 13.79; Si28 11.42 9.71 13.78; Si145 9.23 7.93 17.91; Cl146 11.22 7.71 16.99; Cl147 10.00 8.15 19.84; H148 8.66 9.26 17.66; H149 8.52 6.65 18.02", "the path's end": "Si11 8.45 7.67 14.96; Si12 10.86 7.68 14.94; Si23 7.80 5.79 13.71; Si24 11.42 5.69 13.79; Si27 7.78 9.58 13.75; Si28 11.41 9.67 13.80; Si145 7.50 7.41 17.08; Cl146 11.54 7.67 16.91; Cl147 7.77 5.43 17.62; H148 8.11 8.25 18.13; H149 6.03 7.66 17.02"}, "notes_on_the_results": {"doubts": ["The program warned of the lowest product in HSE06-D3(BJ) (dispersion reference change)."]}, "run_times": ["relaxations with the learned potential PET-MAD and D3(BJ) (144 atoms): 34 s on 8 vCPUs (AMD EPYC).", "r²SCAN+rVV10 relaxation in our DFT code, with the learned potential PET-MAD choosing the steps, 11 runs (144 to 149 atoms): 44 to 461 s each on 16 vCPUs (AMD EPYC, Intel Xeon).", "r²SCAN+rVV10 single point in our DFT code, with a search for lower electronic states, 14 runs (144 to 149 atoms): 110 to 796 s each on 16 vCPUs (AMD EPYC, Intel Xeon).", "search for the step's paths with the learned potential PET-MAD and D3(BJ) (149 atoms): 3,794 s on 16 vCPUs (AMD EPYC).", "r²SCAN+rVV10 relaxation of a molecule in our DFT code, with the learned potential PET-MAD choosing the steps (5 atoms): 17 s on 8 vCPUs (AMD EPYC).", "r²SCAN+rVV10 single point of a molecule in our DFT code, with a search for lower electronic states (5 atoms): 21 s on 8 vCPUs (AMD EPYC).", "r²SCAN+rVV10 search for saddles and their ends in our DFT code, with the learned potential PET-MAD choosing the steps (149 atoms): 1,035 s on 16 vCPUs (AMD EPYC).", "rev-vdW-DF2 single point of a molecule in our DFT code, with a search for lower electronic states (5 atoms): 11 s on 8 vCPUs (AMD EPYC).", "RPBE single point of a molecule in our DFT code, with a search for lower electronic states (5 atoms): 7 s on 8 vCPUs (AMD EPYC).", "HSE06-D3(BJ) single point of a molecule in our DFT code, with a search for lower electronic states (5 atoms): 16 s on 8 vCPUs (AMD EPYC).", "rev-vdW-DF2 single point in our DFT code, with a search for lower electronic states, 2 runs (144 to 149 atoms): 59 to 252 s each on 16 vCPUs (AMD EPYC, Intel Xeon).", "RPBE single point in our DFT code, with a search for lower electronic states, 2 runs (144 to 149 atoms): 51 to 64 s each on 16 vCPUs (AMD EPYC).", "HSE06-D3(BJ) single point in our DFT code, with a search for lower electronic states (144 atoms): 22 s on one H200.", "rev-vdW-DF2 single points on 3 structures in our DFT code, with a search for lower electronic states (149 atoms): 185 s on 16 vCPUs (AMD EPYC).", "RPBE single points on 3 structures in our DFT code, with a search for lower electronic states (149 atoms): 257 s on 16 vCPUs (Intel Xeon).", "HSE06-D3(BJ) single points on 3 structures in our DFT code, with a search for lower electronic states (149 atoms): 60 s on one H200.", "r²SCAN+rVV10 force constants by finite differences in our DFT code, 4 runs (144 to 149 atoms): 368 to 790 s each on 16 vCPUs (AMD EPYC).", "r²SCAN+rVV10 force constants by finite differences in our DFT code (5 atoms): 58 s on 8 vCPUs (AMD EPYC).", "search for the lowest product with the learned potential PET-MAD and D3(BJ) (149 atoms): 361 s on 16 vCPUs (Intel Xeon).", "HSE06-D3(BJ) single point in our DFT code, with a search for lower electronic states (149 atoms): 1,537 s on 16 vCPUs (Intel Xeon)."]}